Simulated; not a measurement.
{"formula": "MgAl2Te4", "space_group": "P-42m", "property": "Bader charges", "method": {"name": "r²SCAN+rVV10, with Bader's analysis of the density", "program": "our DFT code", "known_error": "In our tests on over 100 crystals, our DFT code's and VASP's mean charges of an element differed by 0.01 e in the median, and by about 0.3 e at most, in perchlorates, where our DFT code's match a calculation with all the electrons."}, "notes": ["A Bader charge is not an oxidation state: in a salt it's usually smaller, and in an alloy it also counts how the atoms share the space.", "Our own script averages the atoms' charges, and gives any maximum of the density on a bond between two like atoms of a non-metal or metalloid to those atoms.", "The values leave out spin–orbit coupling.", "The remaining notes are on the crystal's structure and ground state.", "The gap in r²SCAN+rVV10 is typically 20 to 30% too narrow, by our tests.", "With spin–orbit coupling a gap in r²SCAN+rVV10 is usually too narrow, so it needn't be nearer the real one than the gap without."], "caution": "The crystal's structure or ground state is in some doubt; see the notes after the results.", "structure": {"cell": {"a": 5.962, "c": 6.309}, "sites": [["Mg", "1a", 0, 0, 0], ["Al", "2f", 0.5, 0, 0.5], ["Te", "4n", 0.2708, 0.2708, 0.2485]], "relaxed_in": "r²SCAN+rVV10", "starting_structure": "a calculated one from the Alexandria database"}, "values": {"mean_charges_e": {"Mg": 1.59, "Al": 1.98, "Te": -1.39}, "mean_basin_volumes_Å3": {"Mg": 7.5, "Al": 8.8, "Te": 49.8}}, "ground_state": {"method": "r²SCAN+rVV10", "program": "our DFT code", "energy_above_hull_meV_per_atom": 17, "magnetic_order": "none"}, "notes_on_the_results": {"notes": ["The remaining notes are on the crystal's structure and ground state.", "The crystal lies 17 meV per atom above another structure of this formula, one built by analogy with a form of ZnAl₂Te₄, in space group I-4."]}, "run_times": {"this_property": ["Our DFT code, r²SCAN+rVV10 single point with Bader charges (7 atoms, 192 k-points): 18 s on 4 vCPUs (AMD EPYC)."]}}